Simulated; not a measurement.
{"formula": "Na3Mg2NpSe6", "space_group": "C2/m", "property": "electric field gradients and quadrupole couplings", "method": {"name": "r²SCAN", "program": "dft", "known_error": "In our tests on 74 crystals, none a known magnet or with a U, 83 quadrupole couplings lay typically 10% from the measured ones, but small ones can be far off, and in four salts with nearly degenerate d orbitals Fe's Mössbauer splittings were mostly 1.6 to 3 times too large."}, "notes": ["The gradients are for atoms at rest. Vzz is the tensor's principal value of largest size. A coupling is the size of eQVzz/h, for the isotope's tabulated quadrupole moment Q (Stone, IAEA, INDC(NDS)-0833, 2021). A site's number counts its element's sites in the structure's order.", "Spin–orbit coupling is left out, which can move the gradients at and beside Np. In our tests it moved some heavy elements' by next to nothing, and Bi's in Bi₂Se₃ by over half.", "The gradients are those of the magnetic state, whose order, uneven filling of the orbitals or slight distortion can give a site a gradient or an asymmetry that the structure's symmetry forbids. Where it makes a site's atoms differ, the largest is given. An NQR line leaves out the hyperfine field of that order, which would split it.", "The remaining notes are on the crystal's structure and ground state.", "A partly filled 5f shell has several states in r²SCAN, and a calculation can end in one that is up to 0.1 eV per atom above the lowest, with another gap and another ranking of the magnetic orders.", "The ground state's moments on neptunium are the spins alone, without the orbital moments that spin–orbit coupling brings. The real moments on neptunium, and their order, may be quite different, or they may vanish.", "r²SCAN puts the filled 5f levels of neptunium too high and the empty ones too low, so the real gap may be much wider than r²SCAN's.", "r²SCAN can choose the wrong magnetic order, or give one to a crystal that really has none."], "caution": "Some of these results are doubtful; see the notes after them.", "values": {"sites": {"Na1": {"Vzz_1e21_V_per_m2": -0.29, "asymmetry": 0.54, "Vzz_axis": "at 44° to its shortest bond (to Se)", "isotope": "23Na", "quadrupole_coupling_size_MHz": 0.738, "highest_NQR_line_MHz": 0.387}, "Na2": {"Vzz_1e21_V_per_m2": -0.27, "asymmetry": 0.19, "Vzz_axis": "at 40° to its shortest bond (to Se)", "isotope": "23Na", "quadrupole_coupling_size_MHz": 0.682, "highest_NQR_line_MHz": 0.343}, "Mg": {"Vzz_1e21_V_per_m2": 0.025, "asymmetry": 0.43, "isotope": "25Mg", "quadrupole_coupling_size_MHz": 0.121, "highest_NQR_line_MHz": 0.035}, "Np": {"Vzz_1e21_V_per_m2": null}, "Se1": {"Vzz_1e21_V_per_m2": -2.26, "asymmetry": 0.91}, "Se2": {"Vzz_1e21_V_per_m2": 2.51, "asymmetry": 0.65}}}, "structure": {"cell": {"a": 6.878, "b": 11.912, "c": 7.313, "beta": 108.26}, "sites": [["Na", "2a", 0, 0, 0], ["Na", "4g", 0, 0.3335, 0], ["Mg", "4h", 0, 0.1667, 0.5], ["Np", "2d", 0, 0.5, 0.5], ["Se", "4i", 0.2415, 0, 0.7228], ["Se", "8j", 0.2409, 0.3335, 0.7237]], "relaxed_in": "r²SCAN", "starting_structure": "a calculated one from the Alexandria database"}, "ground_state": {"method": "r²SCAN", "program": "dft", "energy_above_hull_meV_per_atom": 32, "magnetic_order": "antiferromagnetic"}, "notes_on_the_results": {"notes": ["In 10²¹ V/m², Vzz comes out as +7.86 (asymmetry 0.09) at Np. That isn't given as a value, since the f shell may be partly filled, and this calculation can't be relied on for which of its orbitals are filled.", "Where the asymmetry is near 1, Vzz's sign and axis say little."]}, "run_times": {"this_property": ["r²SCAN single point with electric field gradients (24 atoms, 80 k-points, spin-polarised): 12 min on 16 vCPUs (Intel Xeon)."]}}